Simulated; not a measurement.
{"formula": "C14H8N2O6U", "space_group": "P-1", "property": "surface energy and band edges", "of": {"face": "(0 1 -2)", "termination": "O, with H at 0.22 Å beneath it as cut"}, "method": {"name": "r²SCAN+rVV10 on a slab, with HSE06 for the band edges that are marked so", "program": "dft", "known_error": "In our tests on ten faces, ionisation energies were on average 0.4 eV off in HSE06 and 0.8 in r²SCAN, and up to 1.1 and 1.7 too low (MgO), and seven faces' affinities 0.3 and 0.4 eV off on average, and up to 0.9 and 1.2; the surface energy is untested."}, "notes": ["Layers, chains or molecules can stay where they began, with forces under the limit, so the outer atoms' moves are unsure.", "The cut breaks no bond between nearest neighbours.", "The slab is bare and stoichiometric. A learned potential (PET-OMat) chose its cut, and r²SCAN+rVV10 relaxed it from the crystal's own positions, with its middle held. A reconstruction may have been missed.", "The remaining notes are on the crystal's structure and ground state.", "The gap in r²SCAN+rVV10 is typically 20 to 30% too narrow, by our tests.", "With spin–orbit coupling a gap in r²SCAN+rVV10 is usually too narrow, so it needn't be nearer the real one than the gap without."], "structure": {"cell": {"a": 5.005, "b": 5.54, "c": 12.933, "alpha": 96.21, "beta": 92.63, "gamma": 109.87}, "sites": [["N", "2i", 0.4147, 0.061, 0.4974], ["H", "2i", 0.1331, 0.3634, 0.5091], ["H", "2i", 0.1017, 0.658, 0.667], ["H", "2i", 0.3228, 0.9122, 0.3089], ["H", "2i", 0.3534, 0.623, 0.153], ["U", "1a", 0, 0, 0], ["C", "2i", 0.2265, 0.5328, 0.671], ["C", "2i", 0.2431, 0.3708, 0.5842], ["C", "2i", 0.3618, 0.7075, 0.8594], ["C", "2i", 0.3751, 0.5363, 0.7655], ["C", "2i", 0.408, 0.2128, 0.5911], ["C", "2i", 0.4469, 0.7867, 0.3135], ["C", "2i", 0.4635, 0.6247, 0.2271], ["O", "2i", 0.0208, 0.764, 0.0796], ["O", "2i", 0.1716, 0.8099, 0.8603], ["O", "2i", 0.4555, 0.2528, 0.0632]], "relaxed_in": "r²SCAN+rVV10", "starting_structure": "a measured one from the Crystallography Open Database", "slab": {"atoms": 155, "thickness_A": 21.5, "surface_cell": {"a": 5.01, "b": 15.51, "gamma": 92.4}}}, "values": {"surface_energy_J_per_m2": 0.12, "cleavage_energy_meV_per_A2": 15.5, "ionisation_energy_eV": 6.09, "electron_affinity_eV": 4.71, "ionisation_energy_hse06_eV": 6.81, "electron_affinity_hse06_eV": 4.14, "gap_at_face_eV": 1.37, "tensile_surface_stress_averaged_over_directions_N_per_m": -0.1, "outer_atoms_move_out_from_slab_middle_A": {"O": 0.01}}, "ground_state": {"method": "r²SCAN+rVV10", "program": "dft", "energy_above_hull_meV_per_atom": 260, "magnetic_order": "none"}, "notes_on_the_results": {"notes": ["The band edges in HSE06 rest on its gap for the crystal, of 2.67 eV. Spin–orbit coupling, which is left out, may narrow this gap, as it does those of UO₃'s forms by 0.4 to 1.0 eV (Wei et al., 2025). Without it, HSE06's gaps for four of those are 0.3 to 1.3 eV wider than the measured ones.", "The values leave out spin–orbit coupling, which takes the crystal's gap from 1.37 to 1.25 eV, and can move both band edges.", "The remaining notes are on the crystal's structure and ground state.", "Its volume ends 6% smaller than in the measured structure from which it began. The calculation leaves out thermal and zero-point expansion."]}, "run_times": {"this_property": ["The learned potential PET-OMat, first guess at the structure, which DFT may not use (31 atoms): 29 s on 4 vCPUs (AMD EPYC).", "The learned potential PET-OMat, screening and relaxations of candidate slabs, 2 runs (at most 128 atoms): 6.2 min (1 face) and 23 min (16 faces) on 16 vCPUs (AMD EPYC).", "r²SCAN+rVV10 relaxation in a fixed cell, 4 runs (cell with vacuum): from 96 s (93 atoms, 6 k-points, 14 steps) to 3.1 min (155 atoms, 8 k-points, 7 steps) on 16 vCPUs (Intel Xeon), summing to 8.2 min.", "r²SCAN+rVV10 single point, 8 runs: from 9 s (31 atoms, 48 k-points) to 1.7 min (155 atoms, 8 k-points, cell with vacuum) on 16 vCPUs (Intel Xeon), summing to 5.5 min.", "r²SCAN+rVV10 single point with band energies, 4 runs: from 7 s (31 atoms, 24 k-points, bands at 1 k-point) to 2.8 min (155 atoms, 8 k-points, bands at 22 k-points, cell with vacuum) on 16 vCPUs (Intel Xeon), summing to 5.5 min.", "HSE06 single point with band energies (31 atoms, 50 k-points, bands at 5 k-points): 3.8 min on 32 vCPUs (AMD EPYC).", "HSE06 single point, 2 runs (93 atoms, 3 k-points, cell with vacuum): 33 to 55 min each on 16 vCPUs (Intel Xeon).", "Together these used 38 vCPU-hours.", "These runs were for 2 cuts of its faces together."]}}